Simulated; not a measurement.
{"guest": "Cu", "face": "NbSi₂(10-12)", "about": "Cu in place of Nb, from the face inwards. That bears on whether it gathers at the face of a growing film of NbSi2, or is buried in it. The face was cut from the crystal with a = 4.81, c = 6.61 Å, with Si outermost.", "method": "Plane-wave PAW DFT in VASP 6.6.1, with its usual datasets at 450 eV. rev-vdW-DF2 made the structures, from the proposals of the learned potential PET-MAD. RPBE, BEEF-vdW and r²SCAN+rVV10 are single points on those, with all lengths scaled to each one's own lattice. The face is an ideal one, in a small cell with no other defect, and energies are electronic unless they say otherwise. The slab is Nb24Si52, 10.2 Å thick with its lowest 24 atoms held, in a cell of 1.02 nm² by 23.9 Å. Its k-mesh is 2×2 shifted for structures and 4×3 shifted for energies, which are extrapolated from a Gaussian smearing of 0.2 eV, and have a dipole correction. The slab's runs have no spin, and each state was tested for a magnet from one start in rev-vdW-DF2. As the clean slab relaxed, an atom moved by 0.39 Å from the ideal cut. Against rev-vdW-DF2's, lengths are +0.5% in RPBE, +0.0% in BEEF-vdW, -0.4% in r²SCAN+rVV10. The guest is counted from solid Cu, and the atom that it replaces from solid Nb, which needn't be in equilibrium with this compound.", "search": "One Nb atom was replaced in each of 4 of its planes. At each site, PET-MAD relaxed 32 starts up to 1.5 Å off the site, and DFT the lowest one or two that stayed within 2.4 Å of it and left the other atoms on theirs. Any structure in which whole planes of the film had slid was set aside, even if lower, since these values are for the unfaulted film. The guest may be lower between the atoms, on top of the face, or where a neighbour has filled the site, none of which is sought here, and nor is any barrier.", "known_errors": ["Our check against measurements, mostly quoted ones, had only lone atoms in pure metals, with no halogen and only two on a lattice site. It added the interstitials' zero-point energies. For the deepest H's energy against the enthalpy of solution in the bulk, in 14 cases (H), rev-vdW-DF2 was off by a mean 0.11 eV (24% of their mean size), and by 21% in the changes between them, which met our mark. The first figure is 42% in RPBE, 52% in BEEF-vdW and 23% in r²SCAN+rVV10. For the face's state against the deepest, beside the enthalpy of segregation, in 15 cases (C, S, Si and H), rev-vdW-DF2 was off by a mean 0.29 eV (23% of their mean size), and by 56% in the changes between them, which missed our mark. The first figure is 25% in RPBE, 25% in BEEF-vdW and 30% in r²SCAN+rVV10. Those on a lattice site were off by 0.70 eV (50%) and 0.75 eV (79%), against measurements that we had marked beforehand as weak.", "In random samples, the differences between a case's states and tops moved by a mean 0.01 eV (1% of their mean size) and at most 0.10 eV, in 174 cases, with two more k-points each way in rev-vdW-DF2. Lone atoms' formation energies then moved by a mean 0.01 eV (1% of their mean size) and at most 0.14 eV, in 171 cases. The Bader charges' grid wasn't tested.", "Our DFT code, a second code with its own datasets, differed on the energies between states and tops by a mean 0.02 eV (1% of their mean size) and at most 0.14 eV, in 122 cases, and in r²SCAN+rVV10 by a mean 0.02 eV (1% of their mean size) and at most 0.15 eV, in 122 cases. It didn't repeat the formation energies.", "On lattice sites, a larger slab moved those differences in rev-vdW-DF2 by a mean 0.11 eV (13% of their mean size) and at most 0.53 eV, in 18 cases, and the formation energies by a mean 0.09 eV (5% of their mean size) and at most 0.59 eV, in 20 cases.", "Between the atoms, a larger slab moved those differences in rev-vdW-DF2 by a mean 0.08 eV (4% of their mean size) and at most 0.37 eV, in 9 cases, and the formation energies by a mean 0.05 eV (4% of their mean size) and at most 0.20 eV, in 9 cases.", "With three times the starts, on the same potential, 1 of 119 states and 1 of 15 tops were new or over 0.05 eV lower."], "sites": [{"site_under_the_outermost_atoms_Å": 0.7, "the_guest_lies": "in the site", "formation_energy_eV": {"rev-vdW-DF2": 1.59, "RPBE": 1.55, "BEEF-vdW": 1.52, "r²SCAN+rVV10": 1.72, "range": "0.20 eV, 13% of their mean size", "signs": "agree"}, "energy_over_that_at_4.1_Å_eV": {"rev-vdW-DF2": -1.73, "RPBE": -1.69, "BEEF-vdW": -1.83, "r²SCAN+rVV10": -1.91, "range": "0.22 eV, 12% of their mean size", "signs": "agree"}, "in_rev-vdW-DF2": {"move_off_the_site_Å": 0.25, "height_over_the_clean_face's_outermost_atoms_Å": -1.0, "nearest_neighbours_Å": {"Si": [2.4, 2.43, 2.6, 2.69, 2.71, 2.8, 2.82, 2.88]}, "bader_charge_e": -0.1, "largest_move_of_a_film_atom_Å": 0.88, "it_and_its_neighbours_Å": "Cu 0.00 0.00 -1.00; Si -1.25 -0.76 -2.91; Si 1.18 -1.89 -1.96; Si -0.17 2.18 -2.40; Si 2.35 -0.87 -0.03; Si -2.37 -0.89 -0.05; Si -2.48 1.19 -1.50; Si 2.53 1.14 -1.52; Si 1.04 2.59 -0.31"}}, {"site_under_the_outermost_atoms_Å": 1.2, "the_guest_lies": "in the site", "formation_energy_eV": {"rev-vdW-DF2": 1.71, "RPBE": 1.71, "BEEF-vdW": 1.73, "r²SCAN+rVV10": 1.95, "range": "0.24 eV, 14% of their mean size", "signs": "agree"}, "energy_over_that_at_4.1_Å_eV": {"rev-vdW-DF2": -1.61, "RPBE": -1.52, "BEEF-vdW": -1.63, "r²SCAN+rVV10": -1.69, "range": "0.17 eV, 11% of their mean size", "signs": "agree"}, "in_rev-vdW-DF2": {"move_off_the_site_Å": 0.32, "height_over_the_clean_face's_outermost_atoms_Å": -1.43, "nearest_neighbours_Å": {"Si": [2.46, 2.5, 2.53, 2.59, 2.64, 2.68, 2.71], "Nb": [2.98]}, "bader_charge_e": -0.12, "largest_move_of_a_film_atom_Å": 0.69, "it_and_its_neighbours_Å": "Cu 0.00 0.00 -1.43; Si 1.34 -1.05 -3.20; Si -2.28 0.88 -1.98; Si -1.03 -2.10 -2.41; Si 0.11 2.11 -2.94; Si -2.16 -1.15 -0.44; Si -1.04 1.99 0.05; Si 2.55 0.80 -1.88; Nb -1.09 0.08 -4.20"}}, {"site_under_the_outermost_atoms_Å": 3.3, "the_guest_lies": "in the site", "formation_energy_eV": {"rev-vdW-DF2": 2.74, "RPBE": 2.69, "BEEF-vdW": 2.79, "r²SCAN+rVV10": 3.01, "range": "0.32 eV, 11% of their mean size", "signs": "agree"}, "energy_over_that_at_4.1_Å_eV": {"rev-vdW-DF2": -0.57, "RPBE": -0.55, "BEEF-vdW": -0.57, "r²SCAN+rVV10": -0.63, "range": "0.08 eV, 14% of their mean size", "signs": "agree"}, "in_rev-vdW-DF2": {"move_off_the_site_Å": 0.28, "height_over_the_clean_face's_outermost_atoms_Å": -3.52, "nearest_neighbours_Å": {"Si": [2.49, 2.5, 2.55, 2.57, 2.65, 2.72, 2.75, 2.79], "Nb": [2.99]}, "bader_charge_e": -0.08, "largest_move_of_a_film_atom_Å": 0.36, "it_and_its_neighbours_Å": "Cu 0.00 0.00 -3.52; Si -1.28 -0.90 -5.46; Si 1.04 -2.02 -4.56; Si -0.07 0.17 -0.98; Si -0.14 2.09 -5.01; Si -0.14 2.34 -2.29; Si 2.42 1.08 -4.16; Si -2.47 1.04 -4.11; Si 2.27 -1.19 -2.40; Nb 1.09 0.18 -6.30"}}, {"site_under_the_outermost_atoms_Å": 4.1, "the_guest_lies": "in the site", "formation_energy_eV": {"rev-vdW-DF2": 3.32, "RPBE": 3.23, "BEEF-vdW": 3.36, "r²SCAN+rVV10": 3.64, "range": "0.41 eV, 12% of their mean size", "signs": "agree"}, "in_rev-vdW-DF2": {"move_off_the_site_Å": 0.1, "height_over_the_clean_face's_outermost_atoms_Å": -4.19, "nearest_neighbours_Å": {"Si": [2.6, 2.61, 2.65, 2.65, 2.69, 2.72, 2.84, 2.85, 2.99, 3.05]}, "bader_charge_e": 0.0, "largest_move_of_a_film_atom_Å": 0.14, "it_and_its_neighbours_Å": "Cu 0.00 0.00 -4.19; Si 1.17 1.90 -2.87; Si 0.09 -0.39 -6.77; Si -0.01 -2.53 -5.00; Si -1.15 0.76 -1.93; Si 0.05 2.10 -5.88; Si 2.39 1.02 -5.01; Si -2.50 1.07 -5.03; Si -2.42 -1.20 -3.28; Si 2.55 -1.22 -3.23; Si 0.07 -2.34 -2.24"}}], "run_times": ["rev-vdW-DF2 single points on a crystal at several volumes in VASP, 3 runs (1 to 9 atoms): 382 to 774 s each on 16 vCPUs (AMD EPYC).", "RPBE single points on a crystal at several volumes in VASP, 3 runs (1 to 9 atoms): 24 to 153 s each on 16 vCPUs (AMD EPYC, Intel Xeon).", "BEEF-vdW single points on a crystal at several volumes in VASP, 3 runs (1 to 9 atoms): 333 to 795 s each on 16 vCPUs (AMD EPYC).", "r²SCAN+rVV10 single points on a crystal at several volumes in VASP, 3 runs (1 to 9 atoms): 81 to 637 s each on 16 vCPUs (AMD EPYC).", "a search with the learned potential PET-MAD, 5 runs (76 atoms): 53 to 92 s each on 16 vCPUs (AMD EPYC, Intel Xeon).", "rev-vdW-DF2 relaxation of a slab in VASP, with the learned potential PET-MAD choosing the steps, 9 runs (76 atoms): 650 to 1,412 s each on 16 vCPUs (AMD EPYC, Intel Xeon).", "rev-vdW-DF2 single point on a slab in VASP, with Bader's charges by critic2, 5 runs (76 atoms): 550 to 922 s each on 16 vCPUs (AMD EPYC, Intel Xeon).", "RPBE, BEEF-vdW and r²SCAN+rVV10 single points on a slab in VASP, 5 runs (76 atoms): 2,871 to 5,394 s each on 16 vCPUs (AMD EPYC, Intel Xeon).", "rev-vdW-DF2 test for spin in VASP, 5 runs (76 atoms): 903 to 1,364 s each on 16 vCPUs (AMD EPYC, Intel Xeon)."]}